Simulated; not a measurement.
{"formula": "Sc4C2SbSe", "space_group": "P-6m2", "property": "Bader charges", "method": {"name": "r²SCAN, with Bader's analysis of the density", "program": "our DFT code", "known_error": "In our tests on over 100 crystals, our DFT code's and VASP's mean charges of an element differed by 0.01 e in the median, and by about 0.3 e at most, in perchlorates, where our DFT code's match a calculation with all the electrons."}, "notes": ["Sites are numbered by element in the order of the structure's list, and are given only where an element's atoms differ by 0.05 e or more.", "A Bader charge is not an oxidation state: in a salt it's usually smaller, and in an alloy it also counts how the atoms share the space.", "Our own script averages the atoms' charges, and gives any maximum of the density on a bond between two like atoms of a non-metal or metalloid to those atoms.", "Electrons between the atoms, as in an electride, count as an atom's unless the density has a maximum there.", "The values leave out spin–orbit coupling."], "structure": {"cell": {"a": 3.47, "c": 13.206}, "sites": [["Sc", "2g", 0, 0, 0.3587], ["Sc", "2h", "1/3", "2/3", 0.1768], ["C", "2i", "2/3", "1/3", 0.2654], ["Sb", "1a", 0, 0, 0], ["Se", "1d", "1/3", "2/3", 0.5]], "relaxed_in": "r²SCAN", "starting_structure": "a calculated one from the Open Quantum Materials Database"}, "values": {"mean_charges_e": {"Sc": 1.7, "C": -2.22, "Sb": -1.06, "Se": -1.32}, "charges_of_unlike_sites_e": {"Sc1": 1.74, "Sc2": 1.67}, "mean_basin_volumes_Å3": {"Sc": 10.4, "C": 18.8, "Sb": 32.8, "Se": 25.9}}, "ground_state": {"method": "r²SCAN", "program": "our DFT code", "energy_above_hull_meV_per_atom": 3, "magnetic_order": "none"}, "run_times": {"this_property": ["Our DFT code, r²SCAN single point with Bader charges (8 atoms, 784 k-points): 24 s on 4 vCPUs (AMD EPYC)."]}}